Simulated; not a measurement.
{"formula": "Ti2S", "space_group": "Pnma", "property": "electric field gradients and quadrupole couplings", "method": {"name": "r²SCAN", "program": "dft", "known_error": "In our tests on 74 crystals, 83 quadrupole couplings of various elements lay typically 10% from the measured ones, and within 25% four times in five, though small ones can be far off."}, "notes": ["The gradients are for atoms at rest. Vzz is the tensor's principal value of largest size. A coupling is the size of eQVzz/h, for the isotope's tabulated quadrupole moment Q (Stone, IAEA, INDC(NDS)-0833, 2021). A site's number counts its element's sites in the structure's order."], "caution": "Some of these results are doubtful; see the notes after them.", "structure": {"cell": {"a": 6.461, "b": 3.314, "c": 8.015}, "sites": [["Ti", "4c", 0.0205, 0.25, 0.1694], ["Ti", "4c", 0.1489, 0.25, 0.5595], ["S", "4c", 0.273, 0.25, 0.8493]], "relaxed_in": "r²SCAN", "starting_structure": "a calculated one from the Alexandria database"}, "values": {"sites": {"Ti1": {"Vzz_1e21_V_per_m2": -1.43, "asymmetry": 0.45, "Vzz_axis": "at 79° to its shortest bond (to S)", "isotope": "49Ti", "quadrupole_coupling_size_MHz": 8.52, "highest_NQR_line_MHz": 1.79}, "Ti2": {"Vzz_1e21_V_per_m2": 1.39, "asymmetry": 0.47, "Vzz_axis": "at 44° to its shortest bond (to S)", "isotope": "49Ti", "quadrupole_coupling_size_MHz": 8.32, "highest_NQR_line_MHz": 1.74}, "S": {"Vzz_1e21_V_per_m2": 2.87, "asymmetry": 0.46, "isotope": "33S", "quadrupole_coupling_size_MHz": 4.81, "highest_NQR_line_MHz": 2.49}}}, "ground_state": {"method": "r²SCAN", "program": "dft", "energy_above_hull_meV_per_atom": 50, "magnetic_order": "none"}, "notes_on_the_results": {"notes": ["At S, a coarser mesh of k-points may change the gradient by up to a quarter, or by 0.04 × 10²¹ V/m² where it is small.", "The remaining notes are on the crystal's structure and ground state.", "The crystal lies 50 meV per atom above another structure of this formula, a measured one (COD 2310457) in space group Pnnm."]}, "run_times": {"this_property": ["r²SCAN single point with electric field gradients, 2 runs (12 atoms): 7 s (540 k-points) and 13 s (1,092 k-points) on 16 vCPUs (AMD EPYC)."]}}